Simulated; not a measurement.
{"material": "Au(111) on MoC(10−10) (tungsten carbide structure)", "family": "metal films on conducting carbides and nitrides", "design": {"metal": "Au(111)", "substrate": "MoC(10-10)"}, "interface": "Au(111) on MoC(10−10) (tungsten carbide structure)", "metal_structure": "fcc", "model": "A clean film on a clean face, at 0 K. It is strained to a common cell with at least six of its atoms to a layer, and never to a smaller one or a multiple of that, even where the two lattices match, so it usually meets the face at many different sites. The work of adhesion is the work to part them, or twice the metal's surface energy if that is less. The contact angle follows from it by the Young–Dupré equation.", "method": "r²SCAN+rVV10 with PAW at 450 eV, in the DFT code. The learned potential PET-MAD searched for the face's reconstruction and the film's placing, and DFT relaxed the lowest that it found, with the ceramic's lower half held and the film's outer layers rigid. There is no dipole correction. Each material's crystal and surface energy, and an insulator's band edges, were calculated once beforehand, and aren't among this design's timed runs.", "check_against_measurements": {"summary": "The work of adhesion was compared with published wetting, mostly read at second hand (Samsonov 1980, Xiao 1996, Nicholas 1998, Frage 2002, and others). Nearly all is of liquid drops, whose works were divided by 0.78, the median ratio of the liquids' measured tensions to the calculated surface energies. Only six pairs on these crystals were scored, too few for a verdict. Changes between Ag, Cu, Co and Ni on TiN were 0.89 J/m² off, against 1.68 for predicting none. The one change of substrate was 2.7 J/m² off, against a single doubtful angle for Co on ZrN, so the least change is supported only for a change of metal. On TiN and TiC, Ag, Cu, Co and Sn came out 0.5 to 1.2 J/m² too high. Pairs that reacted in the laboratory or were disputed were left out, though some are allowed here, such as Co on TiC. The angle was not scored, and the height is unchecked. Those six are all on the rock salt structure. Two that were found later, Cu on Mo₂C and Ag on Ti₂SnC, were missed by 0.1 and 0.2 J/m². The second was calculated to wet fully, so its value is just twice silver's surface energy. The other structures are unchecked, as are films of Sb, Bi and compounds.", "properties": {"work of adhesion": {"bar": "missed, with an error in a change of 1.30 J/m² where at most 0.45 was allowed, on 4 independent changes where 8 were needed", "least_change_taken_as_resolved": "1.5 J/m²"}}}, "work_of_adhesion_J_per_m2": 2.45, "work_to_part_J_per_m2": 2.47, "work_to_part_before_sides_relax_J_per_m2": 2.71, "work_to_part_by_PET_MAD_J_per_m2": 1.73, "contact_angle_degrees": 0, "metal_surface_energy_J_per_m2": 1.22, "ceramic_surface_energy_mean_of_both_faces_J_per_m2": 3.73, "first_layer_above_highest_ceramic_atom_angstrom": 1.95, "first_layer_to_nearest_ceramic_atom": {"Au–Mo": {"least_angstrom": 2.89, "mean_angstrom": 3.06}, "Au–C": {"least_angstrom": 2.11, "mean_angstrom": 2.2}}, "in_the_top_angstrom_of_a_cell_of_the_bare_face": "1 C and 1 Mo", "area_angstrom2": 90.0, "film_principal_strains": [0.0424, -0.0119], "angle_as_laid_between_film_shortest_in_plane_bond_and_face_shortest_repeat_degrees": 19.0, "k_mesh": [3, 3, 1], "crystals": ["MoC is indexed in P-6m2, with a = 2.906 Å, c = 2.815 Å, as DFT relaxed it. It started from the Materials Project's entry mp-2305, which PET-MAD relaxed first."], "structure_relaxed_by_PET_MAD": {"cell_angstrom": [[2.906, -8.445, 0.0], [8.718, 5.63, 0.0], [0.0, 0.0, 28.421]], "elements": ["Mo", "Mo", "Mo", "Mo", "Mo", "Mo", "Mo", "Mo", "Mo", "Mo", "Mo", "C", "C", "C", "C", "C", "C", "C", "C", "C", "C", "C", "Mo", "Mo", "Mo", "Mo", "Mo", "Mo", "Mo", "Mo", "Mo", "Mo", "Mo", "C", "C", "C", "C", "C", "C", "C", "C", "C", "C", "C", "Mo", "Mo", "Mo", "Mo", "Mo", "Mo", "Mo", "Mo", "Mo", "Mo", "Mo", "C", "C", "C", "C", "C", "C", "C", "C", "C", "C", "C", "Mo", "Mo", "Mo", "Mo", "Mo", "Mo", "Mo", "Mo", "Mo", "Mo", "Mo", "C", "C", "C", "C", "C", "C", "C", "C", "C", "C", "C", "Au", "Au", "Au", "Au", "Au", "Au", "Au", "Au", "Au", "Au", "Au", "Au", "Au", "Au", "Au", "Au", "Au", "Au", "Au", "Au", "Au", "Au", "Au", "Au", "Au", "Au", "Au", "Au", "Au", "Au", "Au", "Au", "Au", "Au", "Au", "Au", "Au", "Au", "Au", "Au", "Au", "Au", "Au", "Au", "Au", "Au", "Au", "Au"], "positions_angstrom": [[4.364, -4.221, 5.885], [1.458, -4.221, 5.885], [7.27, -1.406, 5.885], [4.364, -1.406, 5.885], [1.458, -1.406, 5.885], [7.27, 1.409, 5.885], [4.364, 1.409, 5.885], [4.364, -7.036, 5.885], [10.176, -1.406, 5.885], [7.27, 4.224, 5.885], [7.27, -4.221, 5.885], [2.91, -2.814, 5.5], [8.722, 2.816, 5.5], [5.816, 0.001, 5.5], [2.91, 0.001, 5.5], [0.004, 0.001, 5.5], [5.816, 2.816, 5.5], [5.816, -5.629, 5.5], [2.91, -5.629, 5.5], [8.722, 0.001, 5.5], [8.722, -2.814, 5.5], [5.816, -2.814, 5.5], [5.812, -5.63, 8.004], [2.906, -5.63, 8.004], [8.718, -2.815, 8.004], [5.812, -2.815, 8.004], [2.906, -2.815, 8.004], [8.718, -0.0, 8.004], [5.812, -0.0, 8.004], [2.906, -0.0, 8.004], [0.0, -0.0, 8.004], [8.718, 2.814, 8.004], [5.812, 2.814, 8.004], [4.359, -4.222, 8.832], [1.453, -4.222, 8.832], [7.265, -1.408, 8.832], [4.359, -1.408, 8.832], [1.453, -1.408, 8.832], [7.265, 1.407, 8.832], [4.359, 1.407, 8.832], [4.359, -7.037, 8.832], [10.171, -1.408, 8.832], [7.265, 4.222, 8.832], [7.265, -4.222, 8.832], [4.357, -5.628, 10.512], [10.173, -0.0, 10.512], [7.262, -2.816, 10.506], [4.355, -2.815, 10.508], [1.453, -2.814, 10.51], [7.265, -0.003, 10.512], [4.357, 0.0, 10.512], [1.449, 0.004, 10.512], [10.167, -2.815, 10.508], [7.264, 2.813, 10.507], [4.36, 2.815, 10.506], [2.903, -4.226, 11.35], [8.724, 1.398, 11.342], [5.804, -1.421, 11.336], [2.9, -1.412, 11.339], [8.713, 4.221, 11.339], [5.816, 1.403, 11.335], [2.908, 1.412, 11.337], [2.901, -7.032, 11.355], [8.717, -1.42, 11.345], [8.718, -4.23, 11.334], [5.81, -4.223, 11.335], [5.815, -5.627, 13.031], [2.895, -5.633, 13.072], [8.717, -2.817, 13.04], [5.8, -2.816, 13.042], [2.892, -2.808, 13.042], [8.72, -0.008, 13.045], [5.809, -0.008, 13.027], [2.903, 0.008, 13.033], [11.621, -2.808, 13.045], [8.719, 2.812, 13.031], [5.824, 2.806, 13.034], [4.351, -4.213, 13.723], [1.458, -4.208, 13.737], [7.234, -1.432, 13.715], [4.314, -1.392, 13.725], [1.413, -1.358, 13.714], [7.303, 1.354, 13.703], [4.388, 1.403, 13.714], [4.374, -7.008, 13.726], [10.146, -1.432, 13.805], [7.264, 4.196, 13.703], [7.273, -4.236, 13.711], [11.412, -0.341, 16.035], [12.466, -3.452, 15.789], [14.054, -1.135, 15.772], [16.043, 1.275, 15.839], [9.334, -2.046, 15.813], [13.27, -6.206, 15.787], [15.32, -3.975, 15.802], [16.829, -1.516, 15.761], [10.098, -4.844, 15.76], [13.271, 1.719, 15.842], [18.139, -4.41, 15.784], [10.905, -7.647, 15.79], [9.6, -0.632, 18.215], [10.64, -3.492, 18.156], [12.627, -1.533, 18.233], [14.543, 0.638, 18.192], [16.48, 2.833, 18.171], [11.572, -6.292, 18.169], [13.618, -4.334, 18.16], [15.476, -2.164, 18.159], [17.412, 0.015, 18.148], [14.554, -7.064, 18.249], [16.533, -4.984, 18.163], [18.332, -2.778, 18.174], [8.049, -1.178, 20.554], [9.018, -3.992, 20.554], [10.955, -1.881, 20.554], [12.892, 0.23, 20.554], [14.83, 2.341, 20.554], [9.986, -6.807, 20.554], [11.924, -4.696, 20.554], [13.861, -2.585, 20.554], [15.798, -0.474, 20.554], [12.892, -7.511, 20.554], [14.83, -5.4, 20.554], [16.767, -3.289, 20.554], [11.278, -0.239, 22.921], [12.247, -3.054, 22.921], [14.184, -0.943, 22.921], [16.121, 1.168, 22.921], [9.341, -2.35, 22.921], [13.215, -5.869, 22.921], [15.153, -3.758, 22.921], [17.09, -1.647, 22.921], [10.309, -5.165, 22.921], [13.215, 1.872, 22.921], [18.059, -4.462, 22.921], [11.278, -7.98, 22.921]]}, "structure_relaxed_by_DFT": {"cell_angstrom": [[2.906, -8.445, 0.0], [8.718, 5.63, 0.0], [0.0, 0.0, 28.421]], "elements": ["Mo", "Mo", "Mo", "Mo", "Mo", "Mo", "Mo", "Mo", "Mo", "Mo", "Mo", "C", "C", "C", "C", "C", "C", "C", "C", "C", "C", "C", "Mo", "Mo", "Mo", "Mo", "Mo", "Mo", "Mo", "Mo", "Mo", "Mo", "Mo", "C", "C", "C", "C", "C", "C", "C", "C", "C", "C", "C", "Mo", "Mo", "Mo", "Mo", "Mo", "Mo", "Mo", "Mo", "Mo", "Mo", "Mo", "C", "C", "C", "C", "C", "C", "C", "C", "C", "C", "C", "Mo", "Mo", "Mo", "Mo", "Mo", "Mo", "Mo", "Mo", "Mo", "Mo", "Mo", "C", "C", "C", "C", "C", "C", "C", "C", "C", "C", "C", "Au", "Au", "Au", "Au", "Au", "Au", "Au", "Au", "Au", "Au", "Au", "Au", "Au", "Au", "Au", "Au", "Au", "Au", "Au", "Au", "Au", "Au", "Au", "Au", "Au", "Au", "Au", "Au", "Au", "Au", "Au", "Au", "Au", "Au", "Au", "Au", "Au", "Au", "Au", "Au", "Au", "Au", "Au", "Au", "Au", "Au", "Au", "Au"], "positions_angstrom": [[4.364, -4.221, 5.885], [1.458, -4.221, 5.885], [7.27, -1.406, 5.885], [4.364, -1.406, 5.885], [1.458, -1.406, 5.885], [7.27, 1.409, 5.885], [4.364, 1.409, 5.885], [4.364, -7.036, 5.885], [10.176, -1.406, 5.885], [7.27, 4.224, 5.885], [7.27, -4.221, 5.885], [2.91, -2.814, 5.5], [8.722, 2.816, 5.5], [5.816, 0.001, 5.5], [2.91, 0.001, 5.5], [0.004, 0.001, 5.5], [5.816, 2.816, 5.5], [5.816, -5.629, 5.5], [2.91, -5.629, 5.5], [8.722, 0.001, 5.5], [8.722, -2.814, 5.5], [5.816, -2.814, 5.5], [5.812, -5.63, 8.004], [2.906, -5.63, 8.004], [8.718, -2.815, 8.004], [5.812, -2.815, 8.004], [2.906, -2.815, 8.004], [8.718, -0.0, 8.004], [5.812, -0.0, 8.004], [2.906, -0.0, 8.004], [0.0, -0.0, 8.004], [8.718, 2.814, 8.004], [5.812, 2.814, 8.004], [4.359, -4.222, 8.832], [1.453, -4.222, 8.832], [7.265, -1.408, 8.832], [4.359, -1.408, 8.832], [1.453, -1.408, 8.832], [7.265, 1.407, 8.832], [4.359, 1.407, 8.832], [4.359, -7.037, 8.832], [10.171, -1.408, 8.832], [7.265, 4.222, 8.832], [7.265, -4.222, 8.832], [4.355, -5.629, 10.524], [10.173, 0.0, 10.526], [7.263, -2.814, 10.518], [4.354, -2.814, 10.52], [1.452, -2.814, 10.521], [7.266, 0.0, 10.522], [4.357, 0.001, 10.521], [1.448, 0.002, 10.525], [10.169, -2.813, 10.523], [7.266, 2.815, 10.518], [4.359, 2.815, 10.517], [2.903, -4.214, 11.356], [8.723, 1.408, 11.353], [5.807, -1.408, 11.348], [2.9, -1.402, 11.352], [8.715, 4.224, 11.352], [5.814, 1.406, 11.346], [2.906, 1.412, 11.349], [2.902, -7.03, 11.369], [8.718, -1.41, 11.357], [8.718, -4.228, 11.34], [5.809, -4.22, 11.339], [5.817, -5.624, 13.017], [2.9, -5.63, 13.057], [8.715, -2.812, 13.023], [5.8, -2.815, 13.019], [2.898, -2.806, 13.03], [8.724, -0.001, 13.037], [5.811, -0.004, 13.022], [2.903, 0.011, 13.028], [11.616, -2.81, 13.041], [8.72, 2.816, 13.025], [5.817, 2.813, 13.019], [4.355, -4.213, 13.673], [1.459, -4.199, 13.705], [7.242, -1.424, 13.692], [4.33, -1.394, 13.702], [1.422, -1.357, 13.686], [7.293, 1.373, 13.667], [4.381, 1.407, 13.699], [4.375, -7.006, 13.716], [10.155, -1.41, 13.8], [7.26, 4.211, 13.667], [7.269, -4.225, 13.659], [11.434, -0.6, 15.905], [12.485, -3.645, 15.725], [14.064, -1.242, 15.694], [15.971, 1.31, 15.772], [9.137, -1.938, 15.741], [13.312, -6.414, 15.744], [15.277, -4.035, 15.752], [16.788, -1.485, 15.713], [9.985, -4.715, 15.714], [13.234, 1.642, 15.781], [18.035, -4.349, 15.712], [10.804, -7.488, 15.708], [9.637, -0.644, 18.133], [10.684, -3.501, 18.091], [12.662, -1.556, 18.162], [14.567, 0.607, 18.111], [16.501, 2.819, 18.104], [11.606, -6.315, 18.099], [13.646, -4.375, 18.108], [15.498, -2.191, 18.094], [17.439, 0.001, 18.082], [14.592, -7.136, 18.152], [16.549, -5.013, 18.093], [18.364, -2.793, 18.099], [8.089, -1.18, 20.434], [9.057, -3.995, 20.434], [10.995, -1.884, 20.434], [12.932, 0.228, 20.434], [14.869, 2.339, 20.434], [10.026, -6.81, 20.434], [11.963, -4.699, 20.434], [13.901, -2.587, 20.434], [15.838, -0.476, 20.434], [12.932, -7.513, 20.434], [14.869, -5.402, 20.434], [16.807, -3.291, 20.434], [11.318, -0.242, 22.802], [12.286, -3.057, 22.802], [14.224, -0.945, 22.802], [16.161, 1.166, 22.802], [9.38, -2.353, 22.802], [13.255, -5.872, 22.802], [15.192, -3.76, 22.802], [17.129, -1.649, 22.802], [10.349, -5.168, 22.802], [13.255, 1.87, 22.802], [18.098, -4.464, 22.802], [11.318, -7.983, 22.802]]}, "work_of_adhesion_is_capped": "The calculated work to part is larger than the metal's own work of cohesion, so the work of adhesion is the latter. The work to part is the interface's, and a margin of under about 0.1 J/m² doesn't settle which would break first.", "run_times": ["search of a film's placings with PET-MAD (136 atoms): 63 s on 16 vCPUs (AMD EPYC).", "r²SCAN+rVV10 relaxation of a slab, 5 runs (48 to 136 atoms): 51 to 666 s each on 16 vCPUs (AMD EPYC, Intel Xeon)."]}